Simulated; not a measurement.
{"formula": "Tb2Al3Si2", "space_group": "C2/m", "property": "surface energy and work function", "of": {"face": "(0 1 0)", "termination": "Tb2Al3Si2, with Tb2Al3Si2 at 2.02 Å beneath it as cut"}, "method": {"name": "r²SCAN on a slab", "program": "our DFT code", "known_error": "In our r²SCAN tests, work functions were 0.2 eV too low on average and up to 0.7 (37 faces of 16 crystals), and five elements' mean surface energies within 21% of measurement; compounds' are untested."}, "notes": ["The surface stress is rough: in our test on one face of a metal, it went from 0.8 to 1.9 N/m with the mesh and the thickness.", "The cut breaks 12.1 Tb–Al (3.02 to 3.19 Å), 12.1 Tb–Si (2.98 to 3.00 Å), 9.1 Al–Al (2.77 to 3.07 Å), 6.1 Al–Si (2.61 Å) and 3.0 Tb–Tb (3.77 Å) bonds per nm², for the two new faces together.", "The slab is bare and stoichiometric. A learned potential (PET-OMat) chose its cut and starting positions, from which r²SCAN relaxed it. A reconstruction may have been missed, and no other thickness was tried.", "The remaining notes are on the crystal's structure and ground state.", "Tb is calculated as trivalent, with its 4f electrons held in the core, so their moment and levels are left out. Its PAW file is pslibrary's, regenerated with an added f projector that was set by agreement with VASP."], "structure": {"cell": {"a": 10.18, "b": 4.047, "c": 6.609, "beta": 101.15}, "sites": [["Tb", "4i", 0.3799, 0, 0.6779], ["Al", "2a", 0, 0, 0], ["Al", "4i", 0.3066, 0, 0.132], ["Si", "4i", 0.092, 0, 0.6412]], "relaxed_in": "r²SCAN", "starting_structure": "a measured one from the Crystallography Open Database", "slab": {"atoms": 42, "thickness_A": 12.1, "surface_cell": {"a": 6.61, "b": 10.18, "gamma": 78.9}}}, "values": {"surface_energy_J_per_m2": 1.34, "work_function_eV": 3.9, "tensile_surface_stress_averaged_over_directions_N_per_m": 2.3, "outer_atoms_move_out_from_slab_middle_A": {"Si": 0.14, "Al": -0.02, "Tb": 0.03}}, "ground_state": {"method": "r²SCAN", "program": "our DFT code", "energy_above_hull_meV_per_atom": 4, "magnetic_order_without_4f_moments": "none"}, "run_times": {"this_property": ["The learned potential PET-OMat, first guess at the structure, which DFT may not use (7 atoms): 6 s on 4 vCPUs (AMD EPYC).", "The learned potential PET-OMat, screening and relaxations of candidate slabs, 3 runs (at most 112 atoms): from 23 s (1 face) to 97 s (15 faces) on 16 vCPUs (AMD EPYC), summing to 2.4 min.", "Our DFT code, r²SCAN relaxation in a fixed cell, 4 runs (cell with vacuum): from 29 s (14 atoms, 81 k-points, 5 steps) to 73 s (35 atoms, 28 k-points, 5 steps) on 16 vCPUs (Intel Xeon), summing to 4.0 min.", "Our DFT code, r²SCAN single point, 8 runs: from 19 s (7 atoms, 1,960 k-points) to 1.9 min (42 atoms, 54 k-points, cell with vacuum) on 16 vCPUs (Intel Xeon), summing to 6.8 min.", "Together these used 3.5 vCPU-hours.", "These runs were for 4 cuts of its faces together."]}}